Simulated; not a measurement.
{"formula": "NiPt2Au", "space_group": "R-3m", "property": "orbital make-up of the electronic states", "method": {"name": "r²SCAN, with Löwdin's projections of the states", "program": "our DFT code", "known_error": "In our tests on 61 crystals, our DFT code and VASP agreed within 0.05 eV on a centre and 1 point on a share nine times in ten, but another choice of orbitals often changes a share by 10 to 60% of itself, and typically moves a centre by 0.1 eV, or by 0.3 for an early metal's d and 0.7 for a metal's p."}, "notes": ["Our DFT code projects the states on free atoms' orbitals, made orthogonal by Löwdin's method, and our own script averages over energy, so counts and shares are approximate.", "A shell's centre is the mean energy of the middle 80% of its filled states, over all its element's atoms, and its marks are the means around their 10% and 90% points. Its count includes its share of the bonds, so a formally empty shell has one too.", "Energies are from the Fermi level, and states are counted down to −12 eV. A shell may have gaps between its marks, so its centre is a mean and needn't be a level. Weight in a distant band can pull a mark far out, and the centre too.", "Densities of states are of both spins, and are converged to about 5%, except beside narrow peaks and in dips. Those at the Fermi level are averaged over about 0.1 eV, so beside a steep edge they take in its tail.", "The rest of the states lies in shells that aren't named, such as most elements' outer s, or in no orbital, as between the atoms. Most metals' empty p shells aren't projected on, so their neighbours' counts and shares take in part of that weight.", "These states are calculated without spin–orbit coupling, which would split Au 5d and Pt 5d.", "The remaining notes are on the crystal's structure and ground state.", "r²SCAN can give a metal moments that are too large, or that the real one lacks, and can choose the wrong order."], "structure": {"cell": {"a": 2.774, "c": 26.977}, "sites": [["Ni", "3a", 0, 0, 0], ["Pt", "6c", 0, 0, 0.2583], ["Au", "3b", 0, 0, 0.5]], "relaxed_in": "r²SCAN", "starting_structure": "a calculated one from the Alexandria database"}, "values": {"filled_shells": {"Ni 3d": {"electrons_per_atom": 8.6, "centre_eV": -2.54, "lower_mark_eV": -4.7, "upper_mark_eV": -1.0}, "Pt 5d": {"electrons_per_atom": 9.0, "centre_eV": -3.4, "lower_mark_eV": -6.0, "upper_mark_eV": -1.0}, "Au 5d": {"electrons_per_atom": 9.7, "centre_eV": -4.48, "lower_mark_eV": -6.7, "upper_mark_eV": -2.0}}, "states_at_the_fermi_level_per_eV_per_atom": 0.53, "mean_states_per_eV_per_atom_in_ranges_from_the_fermi_level": {"−1.5 to 0 eV": 1.06, "−0.3 to 0 eV": 0.5, "0 to 0.3 eV": 0.65, "0 to 1.5 eV": 0.53}, "shares_at_the_fermi_level_percent": {"Pt 5d": 54, "Ni 3d": 22, "Au 5d": 5, "the rest": 19}, "states_at_the_fermi_level_per_eV_per_atom_of_its_element": {"Ni 3d": 0.48, "Pt 5d": 0.57, "Au 5d": 0.1}}, "ground_state": {"method": "r²SCAN", "program": "our DFT code", "energy_above_hull_meV_per_atom": 27, "magnetic_order": "ferromagnetic"}, "notes_on_the_results": {"notes": ["Within 1.5 eV of the Fermi level the density of states, per eV and atom and averaged over about 0.1 eV, is highest (1.87) at −1.45 eV. Within 1.5 eV of the Fermi level it is lowest (0.31) at the upper end of that range."]}, "run_times": {"this_property": ["Our DFT code, r²SCAN single point with density of states (4 atoms, 15×15×15 k-mesh, 27×27×27 k-mesh for the density of states, spin-polarised): 57 s on 16 vCPUs (AMD EPYC)."]}}